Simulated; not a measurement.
{"formula": "La2Mn3Sb3O14", "space_group": "C2/m", "property": "relaxed structure and formation energy", "method": {"name": "r²SCAN+U (U = 1.7 eV on Mn)", "program": "dft", "known_error": "On oxides and halides with a U in our tests, it missed measured formation enthalpies by 0.03 eV per atom and volumes by 1% on average. Its competing phases and elements may have used any of our builds. Put on one zero, their energies agreed within 0.13 meV per atom in nine of ten, but about one magnetic run in fifty ended in another state."}, "notes": ["A learned potential took the relaxation's first steps, and DFT finished it. No distortion of lower symmetry was looked for, except any that an order of spins or orbitals brings, so the crystal may be unstable against one.", "The values with spin–orbit coupling rest on a further run, with no atom moved and the spins started along c. All the others leave it out.", "The hull is built from a list of measured and predicted phases of these elements, in the same method. Most of those were relaxed by a learned potential and then loosely by DFT, which in a few left the potential's cell as it was.", "The energies of the metals with a U, and of O₂, F₂ and Cl₂, each have a shift that is fitted to measured formation enthalpies.", "A label such as La1 counts that element's sites, in the structure's order.", "In our tests on oxides of divalent Mn or Ni, the gap in r²SCAN with a U was mostly too narrow, by up to 1.8 eV.", "r²SCAN+U can choose the wrong magnetic order, or give one to a crystal that really has none."], "caution": "Some of these results are doubtful; see the notes after them.", "values": {"formation_energy_eV_per_atom": -2.314, "energy_above_hull_meV_per_atom": 46, "band_gap_eV": 1.05, "gap_is_direct": false, "least_direct_gap_eV": 1.16, "density_g_per_cm3": 6.14, "volume_Å3_per_atom": 12.7, "magnetic_order": "ferrimagnetic", "kind_of_order_is_decided_in_this_method": false, "net_moment_μB_per_formula_unit": 4.0, "formation_energy_with_spin_orbit_eV_per_atom": -2.309, "band_gap_with_spin_orbit_eV": 1.04, "dimensions_of_bonding": 3, "is_polar": false, "nearest_neighbours_Å": {"Sb–O": 1.93, "Mn–O": 1.94, "La–O": 2.34}, "neighbours": {"La1 and La2": "8 O at 2.34 to 2.61 Å", "Mn1": "6 O (2 at 1.94 and 4 at 2.08 Å) [MnO₆ octahedron, angles 84 to 96°]", "Mn2": "8 O (2 at 2.14, 4 at 2.56 and 2 at 2.65 Å, the nearest two 180° apart)", "Sb1 and Sb2": "6 O at 1.93 to 2.01 Å [SbO₆ octahedron, angles 84 to 96°]", "O1": "2 Mn at 2.14 Å and 2 La at 2.34 and 2.39 Å", "O2": "2 Sb at 2.00 Å (134° apart) and 2 La at 2.54 and 2.61 Å", "O3": "3 Mn (1 at 1.94 and 2 at 2.65 Å) and 1 Sb at 1.97 Å", "O4": "2 Sb at 1.99 and 2.01 Å (134° apart), 1 Mn at 2.56 Å and 1 La at 2.59 Å", "O5": "1 Sb at 1.93 Å, 2 Mn at 2.08 and 2.56 Å and 1 La at 2.56 Å"}, "shortest_distances_of_other_pairs_Å": {"La–La": 3.64, "Mn–Sb": 3.64, "La–Mn": 3.67, "La–Sb": 3.67, "Mn–Mn": 3.68, "Sb–Sb": 3.68}, "lowest_mixture_of_other_formulas": [{"formula": "La3Mn2Sb3O14", "space_group": "R-3m", "share_of_atoms": 0.667, "formation_energy_eV_per_atom": -2.596, "structure_is_from": "the Materials Project"}, {"formula": "MnSb2O6", "space_group": "P321", "share_of_atoms": 0.136, "formation_energy_eV_per_atom": -1.791, "structure_is_from": "the Materials Project"}, {"formula": "Mn3O4", "space_group": "I4_1/amd", "share_of_atoms": 0.106, "formation_energy_eV_per_atom": -2.061}, {"formula": "MnSbO4", "space_group": "Cmmm", "share_of_atoms": 0.091, "formation_energy_eV_per_atom": -1.83, "structure_is_by_analogy": true}], "energy_above_that_mixture_meV_per_atom": 46}, "structure": {"cell": {"a": 12.683, "b": 7.364, "c": 7.272, "beta": 124.67}, "sites": [["La", "2a", 0, 0, 0], ["La", "2c", 0, 0, 0.5], ["Mn", "2b", 0, 0.5, 0], ["Mn", "4f", 0.25, 0.25, 0.5], ["Sb", "2d", 0, 0.5, 0.5], ["Sb", "4e", 0.25, 0.25, 0], ["O", "4i", 0.1452, 0, 0.398], ["O", "4i", 0.1749, 0, 0.9169], ["O", "4i", 0.4321, 0, 0.6849], ["O", "8j", 0.1241, 0.3005, 0.6731], ["O", "8j", 0.1287, 0.2908, 0.076]], "relaxed_in": "r²SCAN+U (U = 1.7 eV on Mn)", "before_relaxation": {"source": "a calculated one from the Materials Project", "space_group": "C2/m", "cell": {"a": 12.787, "b": 7.444, "c": 7.353, "beta": 124.64}, "sites": [["La", "2a", 0, 0, 0], ["La", "2c", 0, 0, 0.5], ["Mn", "2b", 0, 0.5, 0], ["Mn", "4f", 0.25, 0.25, 0.5], ["Sb", "2d", 0, 0.5, 0.5], ["Sb", "4e", 0.25, 0.25, 0], ["O", "4i", 0.1419, 0, 0.3943], ["O", "4i", 0.1731, 0, 0.916], ["O", "4i", 0.429, 0, 0.6815], ["O", "8j", 0.1238, 0.2988, 0.672], ["O", "8j", 0.1283, 0.2901, 0.0769]]}}, "notes_on_the_results": {"notes": ["Through its 8 O, La1 shares edges with 2 La, 6 Mn and 4 Sb. Through its 8 O, La2 shares edges with 2 La, 4 Mn and 6 Sb. Through its 6 O, Mn1 shares edges with 2 La and 4 Mn, and corners with 6 Sb. Through its 8 O, Mn2 shares edges with 4 La, 4 Mn and 4 Sb. Through its 6 O, Sb1 shares edges with 2 La and 4 Mn, and corners with 2 Mn and 4 Sb (Sb–O–Sb 134°). Through its 6 O, Sb2 shares edges with 4 La and 2 Mn, and corners with 2 Mn and 4 Sb (Sb–O–Sb 134°).", "The formation energy is relative to double hcp La, Mn's fitted energy, rhombohedral Sb and O₂'s fitted energy.", "No other structure of this formula was found to lie lower.", "The magnetic order is undecided, since the lowest states are too close to rank with confidence.", "The gap depends on the order: in r²SCAN+U and on the same k-points, another state, with opposed spins and no net moment, has a gap that is 0.16 eV wider.", "Occupations of the d shells' natural orbitals, out of 1 for each spin, with U = 1.7 eV on Mn: Mn1, majority 1.00, 0.99 × 2, 0.98, 0.44 and minority 0.23, 0.15, 0.08, 0.06, 0.05; Mn2, majority 1.00 × 4, 0.98 and minority 0.09, 0.04, 0.03 × 2, 0.02.", "The electrons with a U may settle in several states, and this is the lowest that a search found in this cell.", "The band gap is indirect, from Γ to a point near k = (0.31, 0, −0.56). Both edges of the gap belong to the majority spin. The least direct gap within one spin lies at a point near k = (0.28, 0, −0.5). Here k is in the reciprocal axes of the conventional cell."]}, "run_times": {"relaxation_and_ground_state": ["The learned potential PET-OMat, first guess at the structure, which DFT may not use (22 atoms): 11 s on 4 vCPUs (AMD EPYC).", "r²SCAN+U single point, 2 runs (22 atoms, 36 k-points, spin-polarised): 16 s each on 4 vCPUs (AMD EPYC).", "r²SCAN+U single point, 18 runs (spin-polarised): from 7 s (22 atoms, 24 k-points, light settings) to 41 s (44 atoms, 72 k-points) on 16 vCPUs (AMD EPYC), summing to 6.0 min.", "r²SCAN+U search for the lowest filling of the orbitals, 2 runs (22 atoms, 2×2×2 k-mesh, spin-polarised, light settings): 22 to 45 s each on 4 vCPUs (AMD EPYC).", "r²SCAN+U relaxation (22 atoms, 4×4×4 k-mesh, spin-polarised, 6 steps): 20 s on 16 vCPUs (AMD EPYC).", "r²SCAN+U single point with band energies, 4 runs (22 atoms, spin-polarised): from 13 s (24 k-points, bands at 17 k-points) to 61 s (144 k-points, bands at 130 k-points) on 16 vCPUs (AMD EPYC), summing to 2.4 min.", "r²SCAN+U+SOC single point with band energies (22 atoms, 24 k-points, bands at 17 k-points): 33 s on 16 vCPUs (AMD EPYC).", "Together these used 2.6 vCPU-hours."]}}